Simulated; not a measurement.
{"material": "amorphous SrO on GaAs", "family": "amorphous insulators on silicon, germanium and other cubic channels", "design": {"channel": "GaAs", "host": "Sr", "guest": null, "share": 0.2, "nitrogen": 0}, "what": "one periodic stack of amorphous SrO and GaAs(001), with two interfaces", "formula": "Ga48Sr63As40O75", "method": "A stack is periodic, with two abrupt interfaces on GaAs(001), and has no native oxide, interlayer, hydrogen or fixed charge. Both of the channel's faces end in Ga. The insulator has just enough extra anions to take the electrons of the faces' cut bonds. The insulator was melted and quenched between the faces by the learned potential PET-MAD, with every mass set to 25 u, under restraints that keep the channel whole, its back bonds free of anions, the anions apart and the film unpolarised. Then r²SCAN relaxed it for up to about eight steps at one k-point, with the channel's inner planes held, and lined up the two sides by the potentials at their atoms. The insulator's edges are medians over 6 cells of the glass alone, which PET-MAD quenched and r²SCAN relaxed. They are from PBE0 with 1/ε∞ of exact exchange, in one snapshot of PET-MAD's zero-point and 300 K vibrations. The channel's edges are HSE06's at r²SCAN's lattice, with the valence edge raised as spin–orbit coupling raises r²SCAN's. The code is our DFT code, but for the channel's lattice and spin–orbit shift and the glass's ε∞, which are VASP's.", "check_against_measurements": {"summary": "This method failed its check, against internal photoemission from one group on 12 channels and photoemission from seven groups on silicon. Between channels, a change in the insulator's conduction edge over the channel's valence edge was 0.68 eV off (root mean square), where 0.5 was allowed and predicting no change gives 0.70. A change of insulator was 0.69 eV off for electrons, against 0.64, and 0.87 for holes, against 0.92. Without silica, both were about twice as far off as predicting no change. Against internal photoemission, the conduction edges of insulators other than silica lay 0.5 eV too low on silicon, on average, and 0.5 eV too high on germanium. Barriers for holes were 0.7 eV too high on average, and Al₂O₃'s and HfO₂'s on silicon 0.9 to 2.3 eV too high. Nine of the alloy channels weren't compared, SiGe among them. The channel's gap, which the barrier for electrons subtracts, is unchecked, as are the density, the permittivity and the bonds.", "properties": {}}, "caveats": ["The potential feels no long-range field, and it sets where the ions near the interface end up, and so the interface's dipole. Melting eight pairs again in r²SCAN moved their mean barriers by up to 0.7 eV, and the standard errors leave that out.", "A stack has a gap if r²SCAN gives it over 0.3 eV at its one k-point. The others are averaged in, and the mean is unsound if they are the majority.", "By our own rule, a cell is partly crystallised if its cations' strongest Bragg peak is over half a perfect crystal's. Glassy ones have 0.15 to 0.4 of it, and some lie between.", "The hybrid's gaps of these glasses can miss those of real films by about 2 eV either way. Silica's is 9.9 eV against a measured 8.9 (Afanas'ev and Stesmans, 2000)."], "this_stack": {"electron_barrier_ev": 1.266, "hole_barrier_ev": 1.627, "r2scan_gap_at_one_k_point_ev": 1.619}, "mean_of_all_stacks": {"electron_barrier_ev": 1.093, "hole_barrier_ev": 1.801, "percent_with_a_gap": 80.0}, "partly_crystallised": false, "strongest_bragg_peak_of_the_cations": 0.271, "mean_atom_of_the_channel_faces": {"bonds_to_insulator_anions": 1.938, "bonds_to_insulator_cations": 0.0, "bonds_along_the_face": 0.0, "share_with_under_four_bonds": 0.062}, "largest_force_left_ev_angstrom": 0.275, "quench_ps": 13.8, "structure_from_learned_potential": {"lattice_angstrom": [[11.336, 0.0, 0.0], [0.0, 11.336, 0.0], [0.0, 0.0, 39.209]], "sites_fractional": [["Ga", 0.9858, 0.9841, 0.3612], ["Ga", 0.2656, 0.2656, 0.36], ["Ga", 0.018, 0.5245, 0.3669], ["Ga", 0.2383, 0.7329, 0.3597], ["Ga", 0.5276, 0.0147, 0.3639], ["Ga", 0.7354, 0.235, 0.3628], ["Ga", 0.479, 0.4918, 0.3639], ["Ga", 0.7656, 0.7705, 0.3632], ["As", 0.1228, 0.3813, 0.327], ["As", 0.3792, 0.1214, 0.3269], ["As", 0.1268, 0.8763, 0.3253], ["As", 0.3746, 0.622, 0.3247], ["As", 0.6231, 0.3773, 0.3277], ["As", 0.8789, 0.1295, 0.3266], ["As", 0.6246, 0.8729, 0.3263], ["As", 0.8722, 0.621, 0.329], ["Ga", 0.0026, 0.2528, 0.2896], ["Ga", 0.2516, 0.0003, 0.2893], ["Ga", 0.9982, 0.7493, 0.2901], ["Ga", 0.2484, 0.4989, 0.2887], ["Ga", 0.5, 0.2514, 0.2898], ["Ga", 0.7504, 0.0017, 0.2898], ["Ga", 0.4999, 0.7493, 0.2893], ["Ga", 0.7497, 0.498, 0.2902], ["As", 0.125, 0.125, 0.253], ["As", 0.375, 0.375, 0.253], ["As", 0.125, 0.625, 0.253], ["As", 0.375, 0.875, 0.253], ["As", 0.625, 0.125, 0.253], ["As", 0.875, 0.375, 0.253], ["As", 0.625, 0.625, 0.253], ["As", 0.875, 0.875, 0.253], ["Ga", 0.0, 0.0, 0.2168], ["Ga", 0.25, 0.25, 0.2168], ["Ga", 0.0, 0.5, 0.2168], ["Ga", 0.25, 0.75, 0.2168], ["Ga", 0.5, 0.0, 0.2168], ["Ga", 0.75, 0.25, 0.2168], ["Ga", 0.5, 0.5, 0.2168], ["Ga", 0.75, 0.75, 0.2168], ["As", 0.125, 0.375, 0.1807], ["As", 0.375, 0.125, 0.1807], ["As", 0.125, 0.875, 0.1807], ["As", 0.375, 0.625, 0.1807], ["As", 0.625, 0.375, 0.1807], ["As", 0.875, 0.125, 0.1807], ["As", 0.625, 0.875, 0.1807], ["As", 0.875, 0.625, 0.1807], ["Ga", 0.0, 0.25, 0.1446], ["Ga", 0.25, 0.0, 0.1446], ["Ga", 0.0, 0.75, 0.1446], ["Ga", 0.25, 0.5, 0.1446], ["Ga", 0.5, 0.25, 0.1446], ["Ga", 0.75, 0.0, 0.1446], ["Ga", 0.5, 0.75, 0.1446], ["Ga", 0.75, 0.5, 0.1446], ["As", 0.125, 0.125, 0.1084], ["As", 0.375, 0.375, 0.1084], ["As", 0.125, 0.625, 0.1084], ["As", 0.375, 0.875, 0.1084], ["As", 0.625, 0.125, 0.1084], ["As", 0.875, 0.375, 0.1084], ["As", 0.625, 0.625, 0.1084], ["As", 0.875, 0.875, 0.1084], ["Ga", 0.001, 0.0008, 0.0724], ["Ga", 0.2436, 0.2557, 0.0721], ["Ga", 0.0, 0.5032, 0.0721], ["Ga", 0.2545, 0.7467, 0.0717], ["Ga", 0.5008, 0.9962, 0.0706], ["Ga", 0.7498, 0.2518, 0.0734], ["Ga", 0.4977, 0.5003, 0.0725], ["Ga", 0.7487, 0.753, 0.0716], ["As", 0.1201, 0.3816, 0.0347], ["As", 0.374, 0.1338, 0.0363], ["As", 0.122, 0.8684, 0.0356], ["As", 0.3789, 0.6197, 0.0331], ["As", 0.6298, 0.3815, 0.0377], ["As", 0.8795, 0.1345, 0.0371], ["As", 0.6284, 0.8699, 0.032], ["As", 0.8814, 0.6355, 0.0359], ["Ga", 0.9656, 0.2845, 0.9992], ["Ga", 0.2437, 0.0058, 0.0057], ["Ga", 0.0118, 0.7357, 0.9947], ["Ga", 0.2292, 0.5166, 0.9964], ["Ga", 0.5271, 0.2408, 0.0026], ["Ga", 0.7443, 0.0273, 0.002], ["Ga", 0.5298, 0.7163, 0.9958], ["Ga", 0.7587, 0.5063, 0.0023], ["Sr", 0.4908, 0.5328, 0.4725], ["O", 0.4274, 0.4769, 0.5293], ["Sr", 0.5316, 0.3365, 0.8663], ["O", 0.7071, 0.7528, 0.4069], ["O", 0.3567, 0.2292, 0.669], ["O", 0.3291, 0.4024, 0.8315], ["Sr", 0.1455, 0.1, 0.5688], ["Sr", 0.0673, 0.5721, 0.6425], ["O", 0.9337, 0.239, 0.475], ["Sr", 0.616, 0.8539, 0.5482], ["O", 0.6424, 0.6493, 0.6714], ["O", 0.9949, 0.7793, 0.609], ["O", 0.9094, 0.858, 0.4651], ["O", 0.6558, 0.1033, 0.3788], ["Sr", 0.2895, 0.2276, 0.9455], ["Sr", 0.4498, 0.6379, 0.6317], ["O", 0.7036, 0.2015, 0.8808], ["O", 0.7563, 0.3019, 0.4052], ["O", 0.7754, 0.9079, 0.6468], ["O", 0.092, 0.3689, 0.8854], ["Sr", 0.216, 0.8118, 0.6066], ["O", 0.6942, 0.949, 0.8091], ["Sr", 0.6201, 0.1078, 0.9295], ["Sr", 0.0264, 0.4476, 0.4798], ["Sr", 0.9761, 0.2474, 0.413], ["Sr", 0.0073, 0.0335, 0.9405], ["Sr", 0.2643, 0.5138, 0.8804], ["O", 0.589, 0.2326, 0.8071], ["O", 0.2786, 0.1794, 0.7422], ["O", 0.0154, 0.0311, 0.4057], ["Sr", 0.7757, 0.7059, 0.6138], ["O", 0.001, 0.2565, 0.574], ["O", 0.9907, 0.9992, 0.5424], ["Sr", 0.4004, 0.5615, 0.7946], ["O", 0.2487, 0.5938, 0.6055], ["O", 0.6232, 0.9056, 0.9012], ["Sr", 0.2471, 0.588, 0.5429], ["O", 0.693, 0.5952, 0.7537], ["O", 0.3913, 0.2031, 0.8921], ["Sr", 0.2627, 0.7322, 0.7022], ["Sr", 0.7565, 0.8125, 0.9422], ["O", 0.1954, 0.9148, 0.458], ["Sr", 0.3285, 0.3911, 0.6315], ["O", 0.9782, 0.8093, 0.9546], ["O", 0.8651, 0.507, 0.6263], ["O", 0.041, 0.7006, 0.6945], ["Sr", 0.3272, 0.9099, 0.503], ["O", 0.736, 0.3466, 0.5453], ["Sr", 0.0539, 0.0369, 0.4835], ["O", 0.7167, 0.5231, 0.4674], ["Sr", 0.3674, 0.9503, 0.7602], ["Sr", 0.6705, 0.3931, 0.7677], ["O", 0.2014, 0.2357, 0.4022], ["Sr", 0.6483, 0.8152, 0.763], ["O", 0.4668, 0.0037, 0.4073], ["Sr", 0.9119, 0.4502, 0.5673], ["O", 0.7044, 0.0472, 0.5623], ["Sr", 0.3442, 0.2991, 0.5015], ["O", 0.2029, 0.917, 0.7267], ["Sr", 0.3858, 0.2488, 0.7912], ["O", 0.485, 0.2878, 0.9604], ["Sr", 0.5826, 0.8673, 0.6722], ["O", 0.0517, 0.9075, 0.8016], ["Sr", 0.2193, 0.214, 0.8589], ["Sr", 0.7069, 0.4084, 0.6553], ["Sr", 0.996, 0.7769, 0.5423], ["O", 0.5746, 0.7164, 0.5901], ["Sr", 0.5152, 0.2316, 0.4132], ["O", 0.2548, 0.1094, 0.5159], ["Sr", 0.9808, 0.8844, 0.6647], ["O", 0.8671, 0.4063, 0.9807], ["Sr", 0.1886, 0.9137, 0.8472], ["Sr", 0.6402, 0.223, 0.5911], ["Sr", 0.0409, 0.4383, 0.9397], ["O", 0.0356, 0.5615, 0.5287], ["O", 0.6559, 0.6123, 0.9781], ["Sr", 0.0105, 0.8488, 0.7443], ["Sr", 0.5133, 0.5805, 0.7172], ["O", 0.0409, 0.0549, 0.8785], ["Sr", 0.2303, 0.7845, 0.9442], ["O", 0.2909, 0.8047, 0.3973], ["O", 0.5111, 0.5539, 0.406], ["Sr", 0.5734, 0.0519, 0.8483], ["O", 0.1234, 0.6273, 0.9783], ["Sr", 0.8931, 0.9694, 0.834], ["O", 0.0467, 0.2363, 0.9613], ["Sr", 0.484, 0.4953, 0.9497], ["Sr", 0.7174, 0.3264, 0.4821], ["Sr", 0.4922, 0.785, 0.4201], ["O", 0.42, 0.73, 0.7556], ["O", 0.2649, 0.4532, 0.9538], ["O", 0.1333, 0.6292, 0.3814], ["Sr", 0.7385, 0.5221, 0.4085], ["O", 0.5151, 0.3106, 0.4663], ["Sr", 0.0871, 0.1023, 0.7667], ["Sr", 0.7538, 0.7202, 0.4839], ["O", 0.9865, 0.0628, 0.7126], ["Sr", 0.0658, 0.7929, 0.4266], ["O", 0.2294, 0.8041, 0.5465], ["O", 0.1258, 0.3762, 0.66], ["O", 0.7764, 0.2083, 0.6382], ["Sr", 0.9095, 0.2391, 0.864], ["O", 0.535, 0.7751, 0.4831], ["O", 0.3864, 0.3638, 0.3774], ["O", 0.3689, 0.8216, 0.6562], ["Sr", 0.2502, 0.0138, 0.4075], ["O", 0.5596, 0.9997, 0.7261], ["O", 0.7987, 0.0043, 0.9586], ["Sr", 0.7983, 0.9556, 0.4233], ["O", 0.6965, 0.266, 0.7207], ["O", 0.9112, 0.1591, 0.8066], ["O", 0.5477, 0.4146, 0.6145], ["Sr", 0.4828, 0.7476, 0.8945], ["Sr", 0.8201, 0.6528, 0.7065], ["O", 0.4815, 0.5325, 0.8907], ["O", 0.3145, 0.0538, 0.8187], ["O", 0.0857, 0.0422, 0.6301], ["Sr", 0.5955, 0.5186, 0.5613], ["Sr", 0.8634, 0.167, 0.5339], ["O", 0.4563, 0.4169, 0.7555], ["Sr", 0.236, 0.4598, 0.4138], ["O", 0.8941, 0.8596, 0.3764], ["O", 0.2696, 0.7465, 0.8855], ["O", 0.8071, 0.847, 0.7252], ["Sr", 0.2481, 0.3681, 0.7085], ["O", 0.9881, 0.4667, 0.4104], ["Sr", 0.8712, 0.9928, 0.5978], ["O", 0.3477, 0.5319, 0.6823], ["O", 0.2337, 0.4552, 0.4719], ["Sr", 0.9895, 0.2472, 0.6355], ["Sr", 0.7295, 0.1164, 0.7735], ["O", 0.6148, 0.1136, 0.9917], ["O", 0.4465, 0.7309, 0.956], ["Sr", 0.2111, 0.0736, 0.6833], ["Sr", 0.7869, 0.0844, 0.6908], ["O", 0.2246, 0.0043, 0.9605], ["Sr", 0.4928, 0.1993, 0.7122], ["O", 0.7834, 0.7273, 0.5458]]}, "structure_after_r2scan": {"lattice_angstrom": [[11.336, 0.0, 0.0], [0.0, 11.336, 0.0], [0.0, 0.0, 39.209]], "sites_fractional": [["Ga", 0.9835, 0.9837, 0.3604], ["Ga", 0.2622, 0.2647, 0.3598], ["Ga", 0.016, 0.5219, 0.3663], ["Ga", 0.2345, 0.7327, 0.3597], ["Ga", 0.5239, 0.0151, 0.3631], ["Ga", 0.7339, 0.235, 0.3616], ["Ga", 0.4747, 0.4899, 0.3642], ["Ga", 0.7631, 0.768, 0.3614], ["As", 0.1221, 0.3813, 0.3263], ["As", 0.3766, 0.1214, 0.3264], ["As", 0.1249, 0.8757, 0.3247], ["As", 0.3736, 0.623, 0.3248], ["As", 0.6204, 0.3777, 0.3273], ["As", 0.8782, 0.13, 0.3257], ["As", 0.6228, 0.8738, 0.3253], ["As", 0.8714, 0.6191, 0.328], ["Ga", 0.0027, 0.2529, 0.2894], ["Ga", 0.2506, 0.9994, 0.2892], ["Ga", 0.9972, 0.7483, 0.2901], ["Ga", 0.2486, 0.4992, 0.2889], ["Ga", 0.4988, 0.2508, 0.2899], ["Ga", 0.75, 0.0017, 0.2898], ["Ga", 0.4992, 0.7488, 0.2892], ["Ga", 0.7483, 0.4968, 0.2901], ["As", 0.125, 0.125, 0.253], ["As", 0.375, 0.375, 0.253], ["As", 0.125, 0.625, 0.253], ["As", 0.375, 0.875, 0.253], ["As", 0.625, 0.125, 0.253], ["As", 0.875, 0.375, 0.253], ["As", 0.625, 0.625, 0.253], ["As", 0.875, 0.875, 0.253], ["Ga", 0.0, 0.0, 0.2168], ["Ga", 0.25, 0.25, 0.2168], ["Ga", 0.0, 0.5, 0.2168], ["Ga", 0.25, 0.75, 0.2168], ["Ga", 0.5, 0.0, 0.2168], ["Ga", 0.75, 0.25, 0.2168], ["Ga", 0.5, 0.5, 0.2168], ["Ga", 0.75, 0.75, 0.2168], ["As", 0.125, 0.375, 0.1807], ["As", 0.375, 0.125, 0.1807], ["As", 0.125, 0.875, 0.1807], ["As", 0.375, 0.625, 0.1807], ["As", 0.625, 0.375, 0.1807], ["As", 0.875, 0.125, 0.1807], ["As", 0.625, 0.875, 0.1807], ["As", 0.875, 0.625, 0.1807], ["Ga", 0.0, 0.25, 0.1446], ["Ga", 0.25, 0.0, 0.1446], ["Ga", 0.0, 0.75, 0.1446], ["Ga", 0.25, 0.5, 0.1446], ["Ga", 0.5, 0.25, 0.1446], ["Ga", 0.75, 0.0, 0.1446], ["Ga", 0.5, 0.75, 0.1446], ["Ga", 0.75, 0.5, 0.1446], ["As", 0.125, 0.125, 0.1084], ["As", 0.375, 0.375, 0.1084], ["As", 0.125, 0.625, 0.1084], ["As", 0.375, 0.875, 0.1084], ["As", 0.625, 0.125, 0.1084], ["As", 0.875, 0.375, 0.1084], ["As", 0.625, 0.625, 0.1084], ["As", 0.875, 0.875, 0.1084], ["Ga", 0.0014, 0.0001, 0.0725], ["Ga", 0.2445, 0.2544, 0.072], ["Ga", 0.001, 0.5022, 0.0721], ["Ga", 0.255, 0.7459, 0.0716], ["Ga", 0.5011, 0.9955, 0.0703], ["Ga", 0.75, 0.2508, 0.0732], ["Ga", 0.498, 0.4991, 0.0724], ["Ga", 0.749, 0.7518, 0.0715], ["As", 0.1193, 0.3785, 0.0348], ["As", 0.3732, 0.1321, 0.0359], ["As", 0.1202, 0.866, 0.0357], ["As", 0.3777, 0.6171, 0.033], ["As", 0.6276, 0.3777, 0.0375], ["As", 0.8787, 0.1312, 0.0372], ["As", 0.6276, 0.8667, 0.032], ["As", 0.8805, 0.6326, 0.0362], ["Ga", 0.9639, 0.2807, 0.9993], ["Ga", 0.2422, 0.0026, 0.0054], ["Ga", 0.0105, 0.733, 0.9948], ["Ga", 0.2273, 0.5137, 0.9963], ["Ga", 0.5262, 0.2366, 0.0014], ["Ga", 0.7436, 0.0235, 0.0019], ["Ga", 0.5297, 0.7114, 0.9956], ["Ga", 0.7572, 0.5026, 0.0027], ["Sr", 0.4842, 0.5335, 0.4741], ["O", 0.4261, 0.4747, 0.5308], ["Sr", 0.518, 0.3254, 0.8669], ["O", 0.7014, 0.7496, 0.4044], ["O", 0.3627, 0.2171, 0.6692], ["O", 0.3054, 0.3954, 0.8307], ["Sr", 0.1363, 0.0896, 0.5693], ["Sr", 0.0561, 0.5611, 0.6451], ["O", 0.9221, 0.2324, 0.4769], ["Sr", 0.6074, 0.8525, 0.5511], ["O", 0.618, 0.6653, 0.6742], ["O", 0.979, 0.7731, 0.6102], ["O", 0.8952, 0.8595, 0.4626], ["O", 0.6534, 0.1032, 0.3768], ["Sr", 0.2837, 0.2235, 0.9465], ["Sr", 0.4373, 0.6346, 0.6333], ["O", 0.6907, 0.1983, 0.8811], ["O", 0.7538, 0.3004, 0.404], ["O", 0.7741, 0.9013, 0.652], ["O", 0.0696, 0.3766, 0.8849], ["Sr", 0.1943, 0.8108, 0.608], ["O", 0.7039, 0.949, 0.8081], ["Sr", 0.6221, 0.0962, 0.9293], ["Sr", 0.0226, 0.4351, 0.4849], ["Sr", 0.9698, 0.2447, 0.415], ["Sr", 0.005, 0.0303, 0.9399], ["Sr", 0.2593, 0.5082, 0.8816], ["O", 0.5823, 0.235, 0.8077], ["O", 0.2763, 0.1537, 0.7434], ["O", 0.0121, 0.0288, 0.4048], ["Sr", 0.7677, 0.7051, 0.6169], ["O", 0.9811, 0.2281, 0.58], ["O", 0.9793, 0.9842, 0.5433], ["Sr", 0.3761, 0.5496, 0.7945], ["O", 0.2401, 0.5891, 0.6082], ["O", 0.6224, 0.8978, 0.9009], ["Sr", 0.2405, 0.5802, 0.5465], ["O", 0.6832, 0.5999, 0.7523], ["O", 0.3563, 0.2159, 0.8908], ["Sr", 0.2477, 0.7176, 0.7016], ["Sr", 0.7558, 0.8065, 0.9423], ["O", 0.183, 0.9093, 0.4586], ["Sr", 0.3228, 0.3843, 0.632], ["O", 0.9756, 0.8036, 0.9544], ["O", 0.8481, 0.5103, 0.6324], ["O", 0.0312, 0.6785, 0.6978], ["Sr", 0.3143, 0.8991, 0.5041], ["O", 0.7304, 0.3414, 0.5484], ["Sr", 0.0351, 0.0223, 0.4847], ["O", 0.71, 0.5242, 0.4681], ["Sr", 0.3436, 0.9341, 0.7606], ["Sr", 0.6537, 0.3963, 0.7682], ["O", 0.1949, 0.2342, 0.4013], ["Sr", 0.6563, 0.8258, 0.7608], ["O", 0.466, 0.0019, 0.4065], ["Sr", 0.9067, 0.427, 0.5756], ["O", 0.6989, 0.0392, 0.5668], ["Sr", 0.3441, 0.2935, 0.5032], ["O", 0.1615, 0.906, 0.7237], ["Sr", 0.3761, 0.2326, 0.7937], ["O", 0.4842, 0.2811, 0.9589], ["Sr", 0.5628, 0.8699, 0.6669], ["O", 0.0746, 0.9032, 0.8024], ["Sr", 0.1853, 0.2263, 0.8584], ["Sr", 0.6951, 0.3978, 0.6593], ["Sr", 0.9829, 0.7602, 0.5464], ["O", 0.5645, 0.7244, 0.5946], ["Sr", 0.5181, 0.234, 0.4132], ["O", 0.2538, 0.1026, 0.5178], ["Sr", 0.9822, 0.8878, 0.6754], ["O", 0.8645, 0.402, 0.981], ["Sr", 0.2061, 0.9167, 0.8493], ["Sr", 0.6319, 0.2196, 0.5934], ["Sr", 0.035, 0.4375, 0.9404], ["O", 0.0283, 0.5389, 0.5354], ["O", 0.6552, 0.6082, 0.9782], ["Sr", 0.0202, 0.7861, 0.7544], ["Sr", 0.4983, 0.5808, 0.7191], ["O", 0.0356, 0.0611, 0.878], ["Sr", 0.2315, 0.7794, 0.9448], ["O", 0.2849, 0.8061, 0.3972], ["O", 0.5082, 0.5502, 0.4062], ["Sr", 0.5681, 0.0356, 0.8458], ["O", 0.1213, 0.6243, 0.9788], ["Sr", 0.9068, 0.9688, 0.832], ["O", 0.0449, 0.2328, 0.9614], ["Sr", 0.4822, 0.4894, 0.9494], ["Sr", 0.7128, 0.3294, 0.4857], ["Sr", 0.4863, 0.7805, 0.4194], ["O", 0.3769, 0.7146, 0.7551], ["O", 0.2623, 0.4508, 0.9537], ["O", 0.1302, 0.6274, 0.3806], ["Sr", 0.7362, 0.5212, 0.4094], ["O", 0.5135, 0.3074, 0.4672], ["Sr", 0.0693, 0.0807, 0.7529], ["Sr", 0.7417, 0.7226, 0.4848], ["O", 0.9753, 0.0963, 0.6982], ["Sr", 0.0551, 0.7941, 0.4248], ["O", 0.2135, 0.7933, 0.5471], ["O", 0.125, 0.3658, 0.659], ["O", 0.764, 0.2076, 0.6405], ["Sr", 0.8906, 0.2401, 0.8636], ["O", 0.5223, 0.7662, 0.4819], ["O", 0.3819, 0.3626, 0.3773], ["O", 0.3437, 0.835, 0.6578], ["Sr", 0.2468, 0.0149, 0.41], ["O", 0.5516, 0.9811, 0.7237], ["O", 0.7978, 0.9995, 0.9586], ["Sr", 0.7862, 0.9549, 0.4202], ["O", 0.684, 0.2625, 0.7229], ["O", 0.9116, 0.159, 0.8063], ["O", 0.5401, 0.4165, 0.616], ["Sr", 0.482, 0.7394, 0.894], ["Sr", 0.8055, 0.6616, 0.7042], ["O", 0.4757, 0.5247, 0.8901], ["O", 0.3603, 0.0203, 0.8196], ["O", 0.1032, 0.0159, 0.6288], ["Sr", 0.5941, 0.5203, 0.5637], ["Sr", 0.8514, 0.1535, 0.537], ["O", 0.4413, 0.4055, 0.756], ["Sr", 0.2287, 0.4567, 0.415], ["O", 0.8905, 0.8587, 0.3744], ["O", 0.2696, 0.7407, 0.886], ["O", 0.8392, 0.8499, 0.732], ["Sr", 0.246, 0.3497, 0.7082], ["O", 0.9832, 0.4638, 0.4092], ["Sr", 0.8739, 0.9821, 0.602], ["O", 0.3388, 0.5236, 0.6828], ["O", 0.2268, 0.4445, 0.4732], ["Sr", 0.9921, 0.2171, 0.6449], ["Sr", 0.7312, 0.1255, 0.776], ["O", 0.6137, 0.1087, 0.9917], ["O", 0.4467, 0.7248, 0.9557], ["Sr", 0.2442, 0.0369, 0.6756], ["Sr", 0.7673, 0.0832, 0.6907], ["O", 0.2235, 0.9996, 0.9603], ["Sr", 0.485, 0.1862, 0.7163], ["O", 0.7671, 0.7191, 0.5463]]}, "definitions": "The barrier for holes is the channel's valence edge less the insulator's, and that for electrons is the insulator's conduction edge less the channel's. By our own rule, the glass's valence edge passes over one filled level for every 20 anions, which in oxides usually puts it 0.2 to 0.7 eV under the highest, and with nitrogen can put it further. Its conduction edge passes over up to as many empty levels that are spread over fewer than ten atoms.", "run_times": ["r²SCAN and HSE06 on the channel's crystal in our DFT code (8 atoms): 46 s on 16 vCPUs (Intel Xeon).", "melt, quench and vibrations of the glass with PET-MAD, 6 runs (100 atoms): 852 to 1,405 s each on 4 vCPUs (AMD EPYC, Intel Xeon).", "r²SCAN relaxation of the glass in our DFT code, 6 runs (100 atoms): 129 to 1,080 s each on 16 vCPUs (AMD EPYC, Intel Xeon).", "levels of the glass in our DFT code, once with HSE06 and twice with dielectric-dependent PBE0, 6 runs (100 atoms): 289 to 394 s each on 16 vCPUs (AMD EPYC, Intel Xeon).", "melt and quench of the insulator on the channel with PET-MAD, 10 runs (226 atoms): 656 to 1,716 s each on 16 vCPUs (AMD EPYC, Intel Xeon).", "r²SCAN relaxation of the stack in our DFT code, 10 runs (226 atoms): 315 to 795 s each on 16 vCPUs (Intel Xeon)."]}